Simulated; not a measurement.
{"material": "amorphous SiO₂/largely crystalline HfO₂ with an oxide layer of 75% Ce and 25% Sr", "family": "dipole layers between amorphous silica and largely crystalline hafnia", "design": {"dopant": "Sr", "codopant": "Ce", "share": 75}, "added_cations_1e14_per_cm2": {"Ce": 5.44, "Sr": 1.81}, "method": "Learned potentials made this structure. NEP89 quenched the two films, and PET-MAD relaxed them, and then, with every mass set to 25 u, melted the middle of the stack at 5000 K, held it at 3200 K for 4.5 ps, cooled it to 1400 K in 9 ps and then to 100 K, and relaxed it. r²SCAN at 500 eV (PAW, Γ point, dipole correction) then relaxed it for up to 12 steps, towards 0.12 eV/Å. Atoms tagged 0 stayed where the potentials put them, and those tagged 2 moved as one body. The undoped stacks' and crystalline oxides' values were calculated beforehand in the DFT code, with the same PAW files. A threshold shift is the vacuum step of a blank, which is the same stack with a layer of HfO₂, less this stack's.", "check_against_measurements": "This method missed its check: for six elements, differences between mean shifts were 0.32 V off, where 0.25 was allowed and predicting no change gives 0.44. That supports a large change's direction, and not its size. The other quantities are unchecked. No measured shift was compared for Ce. Measured with Sr alone, in other stacks: the most negative of five caps of unknown dose (Kirsch et al., Applied Physics Letters, 2008), whose shifts were 0.25 to 0.6 V in size (Sivasubramani et al., VLSI Symposium 2007).", "limits": "There is no silicon channel, gate metal or fixed charge, and the layer was put at the interface by hand. The potentials have no explicit long-range electrostatics. PET-MAD's energies favour large dipoles more than r²SCAN's do, so it probably exaggerates differences between layers. The slab's free faces can set its gap. The melt's height is fixed by an assumed volume for each oxide, which the added thickness mostly repeats.", "note": "This is one small glass. Its step scatters from glass to glass by 0.6 to 1.2 V, depending on the layer, so only the mean of many is a prediction. A state's shares are as the DFT code divides it among the atoms, and another division would give other shares.", "zero_of_the_shifts": "The blank only adds HfO₂ to HfO₂, which should shift nothing, yet its vacuum step lies 0.26 ± 0.05 V from that of the stack with no layer, for an unknown cause. So the zero of these shifts is unsure by about that much, and those from the blank were mostly more negative than the measured ones.", "threshold_shift_of_all_cells_V": {"mean": -0.599, "standard_error": 0.063, "cells": 122, "mean_from_the_stack_with_no_layer": -0.347}, "r2SCAN": {"vacuum_step_hafnia_less_silica_eV": -1.937, "slab_gap_eV": 1.097, "highest_filled_state_shares": {"O": 0.94, "Si": 0.04, "Hf": 0.0, "Ce": 0.0, "Sr": 0.02}, "lowest_empty_state_shares": {"O": 0.03, "Si": 0.0, "Hf": 0.0, "Ce": 0.97, "Sr": 0.0}, "threshold_shift_V": 0.939, "largest_force_left_eV_per_angstrom": 0.116, "dopants": {"Ce": {"effective_coordination_number": 4.7, "oxygen_bond_angstrom": 2.196, "share_of_its_oxygens_on_Si": 0.15, "share_of_its_oxygens_on_Hf": 0.85}, "Sr": {"effective_coordination_number": 4.6, "oxygen_bond_angstrom": 2.476, "share_of_its_oxygens_on_Si": 0.7, "share_of_its_oxygens_on_Hf": 0.2}}, "Si_O_Si_bridges": 43, "oxygens_on_one_Si": 10, "O_O_bonds": 0}, "structure_from_the_learned_potentials": {"cell_angstrom": [10.5, 10.5, 30.0], "elements": "O O Si Si Si Si O Si O O O Si O O O O O O O O Si Si Si Si O O O O O O O Si O O O O O O Si O Si O O O Si Si Si Si O O Si Si Si O O O Si O O O O O O Si Si Si O O O O O O Hf O O O Hf O Hf O O Hf Hf O Hf O O O O Hf O Hf Hf O O O O O O O O O O O O O O O O Hf O O Hf Hf O Hf O O O O Hf Hf Hf O Hf Hf Hf Hf O O O O O O Hf O O O O Hf Hf O O Hf O Ce O Ce Ce O O O Ce O Sr Sr O O Ce O O O Ce O O O", "tags": "0100001111100111010100100100001000100110110110111110111110110001001100001121112222212221222111221122212121111112122221121212122112112221121121211111111111111111111111", "positions_angstrom": [[1.488, 1.186, 7.236], [4.317, 1.314, 10.561], [5.208, 3.607, 6.58], [2.001, 6.512, 8.801], [0.108, 1.765, 7.931], [2.524, 10.424, 7.01], [10.096, 5.604, 14.028], [8.74, 0.055, 15.245], [7.457, 5.749, 18.651], [6.854, 0.289, 10.892], [5.721, 8.136, 20.42], [10.142, 4.735, 8.231], [2.964, 9.984, 8.529], [9.296, 10.473, 10.49], [4.665, 9.494, 10.504], [2.055, 0.237, 14.452], [0.076, 7.246, 5.437], [1.448, 6.915, 12.803], [6.92, 10.474, 6.449], [6.043, 5.553, 12.395], [5.449, 0.636, 6.783], [6.545, 5.991, 6.722], [4.538, 5.663, 11.782], [3.738, 6.014, 6.445], [5.057, 3.62, 8.197], [6.532, 3.868, 10.383], [7.717, 6.801, 5.966], [5.443, 2.107, 6.104], [2.614, 6.814, 5.613], [1.752, 9.341, 6.079], [2.165, 7.259, 10.262], [5.653, 4.68, 9.26], [9.348, 0.839, 7.422], [1.266, 7.563, 7.805], [0.596, 0.598, 12.09], [9.539, 5.99, 7.41], [3.376, 6.123, 8.03], [1.781, 4.214, 13.762], [9.575, 4.114, 11.1], [9.103, 8.836, 6.552], [5.329, 0.247, 11.416], [0.423, 1.7, 9.519], [10.342, 3.314, 7.45], [9.486, 2.541, 11.448], [6.859, 4.204, 11.938], [9.23, 7.217, 6.366], [3.047, 3.279, 13.275], [1.995, 0.394, 12.856], [4.594, 5.5, 10.176], [9.248, 4.421, 9.55], [10.205, 1.187, 10.9], [4.172, 0.146, 9.408], [2.476, 7.755, 11.807], [8.396, 4.762, 12.041], [0.435, 4.814, 11.599], [2.438, 9.345, 12.228], [0.859, 5.386, 13.076], [7.96, 9.428, 8.646], [2.644, 1.888, 12.538], [7.84, 8.307, 11.096], [6.523, 4.466, 6.154], [3.907, 4.44, 6.018], [3.986, 0.092, 6.263], [7.912, 9.65, 10.289], [1.427, 7.761, 6.188], [8.323, 10.082, 7.22], [6.717, 3.036, 13.023], [3.787, 4.319, 12.272], [5.176, 6.732, 6.255], [1.083, 5.178, 8.841], [6.45, 5.825, 8.373], [5.37, 0.556, 8.402], [5.595, 9.516, 18.919], [7.58, 8.199, 18.587], [7.422, 4.184, 22.741], [2.211, 2.774, 20.347], [9.14, 9.458, 19.136], [9.108, 5.499, 20.789], [7.422, 7.965, 24.12], [0.427, 6.719, 22.538], [3.922, 4.19, 22.75], [5.672, 5.301, 23.024], [3.92, 7.968, 24.125], [9.155, 8.058, 20.612], [5.672, 0.057, 23.032], [0.422, 4.189, 22.75], [9.172, 1.42, 24.512], [3.969, 0.422, 18.799], [2.171, 1.424, 24.52], [3.922, 2.72, 24.144], [5.672, 1.422, 24.51], [0.458, 6.9, 20.376], [7.356, 6.904, 20.388], [9.413, 9.388, 14.394], [2.172, 9.117, 24.556], [2.172, 3.869, 24.563], [0.494, 5.446, 18.827], [3.723, 3.171, 17.886], [9.168, 3.865, 24.562], [0.425, 9.443, 22.74], [3.914, 1.471, 22.557], [3.799, 8.35, 18.879], [2.17, 6.674, 24.503], [6.566, 7.83, 14.851], [7.42, 1.467, 22.555], [9.122, 10.184, 16.865], [3.961, 2.86, 14.548], [5.701, 5.668, 20.9], [1.284, 2.739, 17.652], [5.88, 1.897, 14.53], [5.462, 5.902, 16.868], [3.91, 6.719, 22.539], [2.162, 9.484, 19.091], [0.424, 7.967, 24.125], [5.674, 9.112, 24.552], [2.172, 0.062, 23.038], [7.422, 9.439, 22.734], [2.113, 8.013, 20.646], [5.672, 8.9, 17.036], [3.92, 9.444, 22.74], [6.871, 7.217, 16.775], [0.422, 2.72, 24.144], [3.971, 1.607, 20.418], [9.173, 6.67, 24.492], [0.512, 1.546, 20.537], [9.172, 5.3, 23.024], [2.172, 5.307, 23.029], [3.928, 6.893, 20.389], [5.582, 0.356, 20.891], [5.675, 3.866, 24.562], [7.187, 0.359, 14.899], [2.19, 0.238, 20.834], [5.67, 6.672, 24.49], [0.424, 1.472, 22.557], [7.422, 2.718, 24.14], [2.113, 5.48, 20.868], [9.766, 2.888, 19.802], [9.171, 9.11, 24.55], [3.327, 8.092, 15.163], [9.092, 4.583, 18.863], [9.173, 0.056, 23.033], [3.755, 5.515, 18.928], [7.42, 6.713, 22.536], [2.204, 4.26, 18.994], [5.167, 0.385, 13.01], [7.364, 1.843, 20.31], [7.396, 0.223, 18.939], [5.597, 4.256, 18.077], [8.547, 4.187, 15.006], [9.226, 0.332, 20.906], [3.932, 7.1, 12.199], [8.179, 6.015, 15.774], [2.943, 1.484, 16.484], [5.41, 2.909, 20.085], [1.027, 8.714, 15.477], [8.329, 7.496, 13.186], [7.593, 3.123, 18.582], [1.988, 10.216, 17.155], [9.92, 1.805, 17.334], [0.27, 0.371, 18.955], [9.503, 3.94, 16.948], [0.408, 8.322, 18.748], [4.89, 9.107, 14.846], [9.421, 1.612, 15.23], [6.718, 3.245, 15.79], [4.772, 0.772, 15.88]]}, "structure_after_r2SCAN": {"cell_angstrom": [10.5, 10.5, 30.0], "elements": "O O Si Si Si Si O Si O O O Si O O O O O O O O Si Si Si Si O O O O O O O Si O O O O O O Si O Si O O O Si Si Si Si O O Si Si Si O O O Si O O O O O O Si Si Si O O O O O O Hf O O O Hf O Hf O O Hf Hf O Hf O O O O Hf O Hf Hf O O O O O O O O O O O O O O O O Hf O O Hf Hf O Hf O O O O Hf Hf Hf O Hf Hf Hf Hf O O O O O O Hf O O O O Hf Hf O O Hf O Ce O Ce Ce O O O Ce O Sr Sr O O Ce O O O Ce O O O", "tags": "0100001111100111010100100100001000100110110110111110111110110001001100001121112222212221222111221122212121111112122221121212122112112221121121211111111111111111111111", "positions_angstrom": [[1.488, 1.186, 7.236], [4.314, 1.306, 10.559], [5.208, 3.607, 6.58], [2.001, 6.512, 8.801], [0.108, 1.765, 7.931], [2.524, 10.424, 7.01], [10.087, 5.522, 14.033], [8.616, -0.306, 15.003], [7.266, 5.371, 18.407], [6.865, 0.303, 10.895], [5.489, 7.682, 20.226], [10.142, 4.735, 8.231], [2.964, 9.984, 8.529], [9.294, 10.373, 10.508], [4.682, 9.478, 10.471], [1.973, 0.07, 14.406], [0.076, 7.246, 5.437], [1.442, 6.801, 12.776], [6.92, 10.474, 6.449], [6.032, 5.42, 12.407], [5.449, 0.636, 6.783], [6.545, 5.991, 6.722], [4.522, 5.558, 11.801], [3.738, 6.014, 6.445], [5.057, 3.62, 8.197], [6.538, 3.818, 10.346], [7.717, 6.801, 5.966], [5.443, 2.107, 6.104], [2.614, 6.814, 5.613], [1.752, 9.341, 6.079], [2.17, 7.228, 10.264], [5.653, 4.68, 9.26], [9.348, 0.839, 7.422], [1.266, 7.563, 7.805], [0.609, 0.511, 12.04], [9.539, 5.99, 7.41], [3.376, 6.123, 8.03], [1.77, 4.123, 13.776], [9.564, 4.018, 11.088], [9.103, 8.836, 6.552], [5.331, 0.223, 11.375], [0.396, 1.67, 9.52], [10.342, 3.314, 7.45], [9.456, 2.448, 11.45], [6.828, 4.067, 11.913], [9.23, 7.217, 6.366], [3.035, 3.184, 13.302], [1.985, 0.294, 12.819], [4.584, 5.452, 10.196], [9.249, 4.393, 9.557], [10.189, 1.104, 10.879], [4.172, 0.146, 9.408], [2.48, 7.662, 11.808], [8.37, 4.632, 12.052], [0.423, 4.696, 11.61], [2.453, 9.251, 12.213], [0.842, 5.281, 13.079], [7.96, 9.428, 8.646], [2.63, 1.796, 12.562], [7.695, 8.272, 11.056], [6.523, 4.466, 6.154], [3.907, 4.44, 6.018], [3.986, 0.092, 6.263], [7.876, 9.622, 10.277], [1.427, 7.761, 6.188], [8.323, 10.082, 7.22], [6.677, 2.886, 12.981], [3.77, 4.215, 12.28], [5.176, 6.732, 6.255], [1.083, 5.178, 8.841], [6.45, 5.825, 8.373], [5.37, 0.556, 8.402], [5.373, 9.082, 18.731], [7.319, 7.819, 18.394], [7.172, 3.682, 22.491], [1.966, 2.324, 20.163], [8.92, 9.025, 18.93], [8.86, 5.024, 20.57], [7.173, 7.463, 23.87], [0.178, 6.217, 22.289], [3.673, 3.688, 22.501], [5.423, 4.799, 22.774], [3.671, 7.466, 23.876], [8.916, 7.597, 20.391], [5.423, -0.445, 22.783], [0.173, 3.687, 22.5], [8.922, 0.917, 24.263], [3.73, -0.015, 18.57], [1.922, 0.922, 24.27], [3.672, 2.218, 23.894], [5.423, 0.919, 24.261], [0.225, 6.458, 20.15], [7.117, 6.465, 20.168], [9.323, 9.075, 14.128], [1.923, 8.614, 24.307], [1.923, 3.367, 24.314], [0.269, 5.031, 18.61], [3.557, 2.654, 17.906], [8.919, 3.363, 24.312], [0.176, 8.941, 22.491], [3.665, 0.969, 22.307], [3.591, 7.912, 18.681], [1.921, 6.172, 24.254], [6.449, 7.54, 14.681], [7.171, 0.965, 22.305], [8.924, 9.781, 16.62], [3.946, 2.733, 14.561], [5.465, 5.189, 20.611], [1.096, 2.315, 17.437], [5.789, 1.659, 14.472], [5.273, 5.49, 16.642], [3.661, 6.217, 22.29], [1.938, 9.026, 18.866], [0.175, 7.464, 23.875], [5.425, 8.61, 24.302], [1.923, -0.44, 22.788], [7.173, 8.937, 22.484], [1.884, 7.54, 20.422], [5.427, 8.515, 16.832], [3.671, 8.942, 22.491], [6.64, 6.855, 16.563], [0.172, 2.218, 23.895], [3.744, 1.198, 20.167], [8.924, 6.167, 24.242], [0.296, 1.097, 20.301], [8.923, 4.798, 22.774], [1.922, 4.804, 22.779], [3.696, 6.44, 20.152], [5.339, -0.112, 20.629], [5.426, 3.364, 24.313], [7.077, 0.057, 14.689], [1.95, -0.226, 20.591], [5.421, 6.17, 24.241], [0.174, 0.969, 22.308], [7.173, 2.216, 23.891], [1.883, 5.001, 20.633], [9.558, 2.438, 19.547], [8.921, 8.608, 24.3], [3.204, 7.816, 14.905], [8.871, 4.171, 18.659], [8.924, -0.446, 22.784], [3.489, 5.103, 18.657], [7.171, 6.211, 22.287], [1.966, 3.818, 18.798], [5.072, 0.275, 12.952], [7.144, 1.394, 20.095], [7.189, -0.162, 18.684], [5.398, 3.88, 17.927], [8.48, 3.92, 14.816], [8.997, -0.14, 20.658], [3.936, 7.01, 12.21], [8.024, 5.688, 15.616], [2.798, 1.055, 16.412], [5.236, 2.465, 19.967], [0.908, 8.328, 15.18], [8.197, 7.219, 13.02], [7.36, 2.758, 18.404], [1.8, 9.733, 16.96], [9.648, 1.398, 17.136], [0.032, -0.04, 18.699], [9.348, 3.548, 16.762], [0.166, 7.894, 18.555], [4.77, 8.852, 14.639], [9.346, 1.228, 15.025], [6.73, 2.921, 15.711], [4.688, 0.497, 15.756]]}, "run_times": ["melt and quench of 2 cells with the learned potential PET-MAD, 64 runs (166 atoms): 2,033 to 5,588 s each on 4 vCPUs (AMD EPYC, Intel Xeon).", "r²SCAN relaxation, 128 runs (166 atoms): 487 to 14,001 s each on 16 vCPUs (AMD EPYC, Intel Xeon).", "HSE06 single point, 4 runs (166 atoms): 531 to 1,068 s each on 16 vCPUs (AMD EPYC, Intel Xeon)."]}